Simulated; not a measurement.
{"formula": "Ca3C3Se", "space_group": "P-6m2", "property": "Seebeck coefficient against doping and temperature", "of": {"carriers": "electrons"}, "method": {"name": "Boltzmann equation at a constant relaxation time, on HSE06's bands with spin–orbit coupling, as our own script fitted them to its levels and r²SCAN's", "program": "The DFT code and BoltzTraP2 26.3.1", "known_error": "In our only tests with gaps over 1 eV in r²SCAN, on three oxides and TiCoSb, whose gaps reach 2.2 eV, it fell short of all 14 measured coefficients, typically by a third. Our checks add no k-points between the lines that a note describes, so a value can occasionally be off by several times what they show, above all where many bands cross near an edge, as in a supercell."}, "notes": ["Each mass is that of one parabolic band with as many electrons and the same conductivity or Seebeck coefficient.", "The values without an axis are for grains of all orientations side by side.", "While one sign of carrier conducts, the coefficient depends on how the relaxation time changes with energy, and not on its length. The second set of values has scattering in proportion to the density of states, which in doped crystals missed measurements by more, nearly always falling short, and sometimes had the wrong sign.", "The highest power factor is sought among the dopings of 10¹⁷ to 10²¹ per cm³ that give the coefficient the carriers' own sign, and leave the Fermi level within 0.5 eV of the gap.", "Doping only moves the Fermi level in the static crystal's bands, which is crude at 10²¹ per cm³. Phonon drag and polarons are left out, and whether the crystal can be so doped or so heated isn't calculated.", "The remaining notes are on the crystal's structure and ground state.", "The gap in r²SCAN is typically 20 to 30% too narrow, by our tests."], "values": {"net_doping_per_cm3": [1e+18, 1e+19, 1e+20, 1e+21], "seebeck_coefficient_microvolt_per_K": {"300 K": [-657, -459, -266, -100], "600 K": [-737, -538, -341, -148], "900 K": [-770, -571, -373, -174]}, "seebeck_coefficient_with_scattering_by_density_of_states_microvolt_per_K": {"300 K": [-600, -402, -213, -89], "600 K": [-708, -509, -315, -141], "900 K": [-756, -558, -360, -170]}, "seebeck_coefficient_by_axis_microvolt_per_K": {"a": {"300 K": [-643, -445, -252, -91], "600 K": [-730, -532, -335, -150], "900 K": [-776, -578, -380, -188]}, "c": {"300 K": [-663, -465, -272, -103], "600 K": [-739, -541, -343, -148], "900 K": [-767, -569, -370, -169]}}, "conductivity_over_relaxation_time_1e18_per_ohm_m_s": {"300 K": [0.025, 0.25, 2.5, 24], "600 K": [0.023, 0.23, 2.3, 22], "900 K": [0.022, 0.22, 2.2, 21]}, "conductivity_over_relaxation_time_by_axis_1e18_per_ohm_m_s": {"a": {"300 K": [0.011, 0.11, 1.1, 8.9], "600 K": [0.0095, 0.094, 0.93, 8.6], "900 K": [0.0089, 0.089, 0.88, 8.5]}, "c": {"300 K": [0.053, 0.53, 5.3, 53], "600 K": [0.051, 0.51, 5.1, 50], "900 K": [0.048, 0.48, 4.8, 46]}}, "undoped_seebeck_coefficient_microvolt_per_K": {"900 K": 32}, "undoped_seebeck_coefficient_with_scattering_by_density_of_states_microvolt_per_K": {"900 K": 727}, "undoped_seebeck_coefficient_by_axis_microvolt_per_K": {"a": {"900 K": 614}, "c": {"900 K": -608}}, "undoped_conductivity_over_relaxation_time_1e18_per_ohm_m_s": {"900 K": 8.5e-05}, "undoped_conductivity_over_relaxation_time_by_axis_1e18_per_ohm_m_s": {"a": {"900 K": 6.7e-05}, "c": {"900 K": 0.00012}}, "undoped_carriers_of_each_sign_per_cm3": {"900 K": 1800000000000000.0}, "fermi_level_above_the_conduction_band_bottom_eV": {"300 K": [-0.13, -0.07, -0.01, 0.09], "600 K": [-0.32, -0.2, -0.08, 0.07], "900 K": [-0.52, -0.34, -0.16, 0.05]}, "conductivity_mass_in_electron_masses": {"300 K": [1.1, 1.1, 1.1, 1.2], "600 K": [1.2, 1.2, 1.2, 1.3], "900 K": [1.3, 1.3, 1.3, 1.3]}, "seebeck_mass_in_electron_masses": {"300 K": [3.5, 3.5, 3.6, 3.6], "600 K": [3.3, 3.3, 3.3, 3.0], "900 K": [2.8, 2.8, 2.8, 2.6]}, "highest_power_factor_over_relaxation_time_1e10_W_per_m_K2_s": {"300 K": 26, "600 K": 50, "900 K": 64}, "doping_at_that_power_factor_per_cm3": {"300 K": 5e+20, "600 K": 8e+20, "900 K": 9e+20}, "seebeck_coefficient_at_that_power_factor_microvolt_per_K": {"300 K": -141, "600 K": -170, "900 K": -181}, "gap_of_these_bands_eV": 1.9}, "structure": {"cell": {"a": 4.076, "c": 9.236}, "sites": [["Ca", "1a", 0, 0, 0], ["Ca", "2h", "1/3", "2/3", 0.3053], ["C", "1e", "2/3", "1/3", 0], ["C", "2i", "2/3", "1/3", 0.1439], ["Se", "1b", 0, 0, 0.5]], "relaxed_in": "r²SCAN", "starting_structure": "a calculated one from the Open Quantum Materials Database"}, "ground_state": {"method": "r²SCAN", "program": "dft", "energy_above_hull_meV_per_atom": 95, "magnetic_order": "none"}, "notes_on_the_results": {"notes": ["The bands are r²SCAN's, corrected by a fit to HSE06's own levels at 42 k-points. Near the edges the fit misses a point that is left out of it by about 1 meV, on average.", "The bands have a gap of 1.90 eV, against a gap of 1.42 eV in r²SCAN with spin–orbit coupling.", "Within 0.3 eV of their bottom, the conduction bands have minima at M (3 valleys). Valleys with a barrier of under 15 meV between them count as one. Where two bands cross, the interpolation can make the crossing look like a valley.", "The sums count the calculated bands' states within 1.2 eV of the band edges, with BoltzTraP2's limit on the Fermi function's argument (fd._FD_XMAX) set to 60. For the second set, our script finds the mean squared velocity at each energy in bins of 0.005 meV, on up to eight randomly shifted k-meshes.", "BoltzTraP2 interpolated the bands from 495 k-points that symmetry leaves distinct, and misses further points near the edges by about 1 meV. The crystal's lattice planes lie up to 9.2 Å apart, so each k-point near a band edge was put on a line of 16 across the zone, at right angles to those planes. As a check, the sums were repeated with lines of half as many, and with a Fourier series that is smoother from one line to the next, each time with other random shifts. That changes the given tables of Seebeck coefficients and conductivities by 1% or less, with a coefficient's size taken as at least 86 μV/K and at most 500.", "The undoped values hang on the gap, and the coefficient above all on the assumption that electrons and holes have the same relaxation time. At 900 K they hold only for a perfect crystal, since a real one's defects can outnumber so few carriers. At 300 and 600 K so few carriers cross the gap that they aren't given."]}, "run_times": {"this_property": ["r²SCAN+SOC single point with band energies, 3 runs (7 atoms, 108 k-points): from 9 s (bands at 36 k-points) to 16 s (bands at 109 k-points) on 16 vCPUs (AMD EPYC), summing to 37 s.", "r²SCAN+SOC single point with band energies, 2 runs (7 atoms, 108 k-points): 8 s (bands at 7 k-points) and 9 s (bands at 10 k-points) on 4 vCPUs (AMD EPYC).", "Gaussian-process model of a hybrid's correction to the bands, 3 runs: 1 to 2 s each on 4 vCPUs (Intel Xeon), summing to 4 s.", "HSE06+SOC single point with band energies, 2 runs (7 atoms, 75 k-points, light settings): 89 s (bands at 18 k-points) and 2.2 min (bands at 14 k-points) on 16 vCPUs.", "r²SCAN+SOC single point with band energies, 2 runs (7 atoms, 108 k-points, bands at 175 k-points): 31 to 57 s each on 16 vCPUs (Intel Xeon).", "BoltzTraP2, band interpolation and Boltzmann transport, 3 runs (7 atoms, 10 bands): from 18 s to 21 s (both of those: 495 irreducible k-points) on 4 vCPUs (AMD EPYC), summing to 58 s.", "BoltzTraP2, band interpolation and search for valleys (7 atoms, 10 bands, 151 irreducible k-points): 4 s on 4 vCPUs (AMD EPYC).", "Together these used 99 vCPU-minutes."]}}